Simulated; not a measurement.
{"formula": "Y2MgS3", "space_group": "I4/mmm", "property": "relaxed structure and formation energy", "method": {"name": "r²SCAN", "program": "dft", "known_error": "On compounds other than oxides and halides in our tests, it missed measured formation enthalpies by 0.06 eV per atom and volumes by 1.6% on average. Its competing phases and elements may have used any of our builds. Put on one zero, their energies agreed within 0.13 meV per atom in nine of ten, but about one magnetic run in fifty ended in another state."}, "notes": ["A learned potential took the relaxation's first steps, and DFT finished it. No distortion of lower symmetry was looked for, except any that an order of spins or orbitals brings, so the crystal may be unstable against one.", "The hull is built from a list of measured and predicted phases of these elements, in the same method. Most of those were relaxed by a learned potential and then loosely by DFT, which in a few left the potential's cell as it was.", "In our tests the cohesive energies of 22 transition metals missed by 0.4 eV per atom on average, and a compound carries its elements' errors in proportion.", "The states at the Fermi level are averaged over about 0.1 eV.", "A label such as S1 counts that element's sites, in the structure's order.", "The formation energy is relative to hcp Y (ferromagnetic in r²SCAN, unlike the real metal; the moments lower that metal by about 40 meV per Y atom), hcp Mg and orthorhombic S₈."], "structure": {"cell": {"a": 3.835, "c": 16.479}, "sites": [["Y", "4e", 0, 0, 0.3266], ["Mg", "2a", 0, 0, 0], ["S", "2b", 0, 0, 0.5], ["S", "4e", 0, 0, 0.1564]], "relaxed_in": "r²SCAN", "before_relaxation": {"source": "a calculated one from the Alexandria database", "space_group": "I4/mmm", "cell": {"a": 3.845, "c": 16.56}, "sites": [["Y", "4e", 0, 0, 0.3265], ["Mg", "2a", 0, 0, 0], ["S", "2b", 0, 0, 0.5], ["S", "4e", 0, 0, 0.1566]]}}, "values": {"formation_energy_eV_per_atom": -2.021, "energy_above_hull_meV_per_atom": 53, "cohesive_energy_eV_per_atom": 5.16, "band_gap_eV": 0.0, "states_at_fermi_level_per_eV_per_atom": 0.25, "unenhanced_sommerfeld_coefficient_mJ_per_K2_per_mol_of_atoms": 0.59, "density_g_per_cm3": 4.09, "volume_Å3_per_atom": 20.2, "magnetic_order": "none", "dimensions_of_bonding": 3, "is_polar": false, "nearest_neighbours_Å": {"Mg–S": 2.58, "Y–S": 2.73}, "neighbours": {"Y": "6 S (4 at 2.73, 1 at 2.80 and 1 at 2.86 Å) [YS₆ octahedron, angles 84 to 96°]", "Mg": "6 S (2 at 2.58 and 4 at 2.71 Å) [MgS₆ octahedron]", "S1": "4 Mg at 2.71 Å and 2 Y at 2.86 Å", "S2": "1 Mg at 2.58 Å and 5 Y (4 at 2.73 and 1 at 2.80 Å)"}, "shortest_distances_of_other_pairs_Å": {"Y–Y": 3.7, "Mg–Mg": 3.84, "Y–Mg": 3.94}, "lowest_mixture_of_other_formulas": [{"formula": "Y7S8", "space_group": "Fm-3m", "share_of_atoms": 0.714, "formation_energy_eV_per_atom": -2.345, "structure_is_by_analogy": true}, {"formula": "MgS", "space_group": "Fm-3m", "share_of_atoms": 0.238, "formation_energy_eV_per_atom": -1.677, "structure_is_from": "the Materials Project"}, {"formula": "Mg", "share_of_atoms": 0.048}], "energy_above_that_mixture_meV_per_atom": 53}, "notes_on_the_results": {"notes": ["Through its 6 S, Y shares edges with 8 Y and 4 Mg, and corners with 5 Y (Y–S–Y 168 to 180°) and 1 Mg. Through its 6 S, Mg shares edges with 8 Y and 4 Mg, and corners with 2 Y and 4 Mg (Mg–S–Mg 180°).", "Another structure of this formula, one from OQMD in space group P-3m1, lies 13 meV per atom below the crystal. That structure has a formation energy of −2.034 eV per atom and 20.2 Å³ per atom, and is listed with 6 atoms in its primitive cell. On its own mesh of k-points, that structure's gap is zero in r²SCAN.", "No lower state came from starting with parallel spins."]}, "run_times": {"relaxation_and_ground_state": ["The learned potential PET-MAD, first guess at the structure, which DFT may not use (6 atoms): 14 s on 4 vCPUs (Intel Xeon).", "r²SCAN single point, 5 runs (6 atoms): from 6 s (243 k-points, light settings) to 11 s (800 k-points) on 4 vCPUs (Intel Xeon), summing to 44 s.", "r²SCAN relaxation (6 atoms, 400 k-points, 5 steps): 10 s on 4 vCPUs (Intel Xeon).", "r²SCAN relaxation (6 atoms, 800 k-points, 4 steps): 15 s on 16 vCPUs (Intel Xeon).", "r²SCAN single point with band energies (6 atoms, 400 k-points, bands at 172 k-points): 18 s on 4 vCPUs (Intel Xeon).", "Together these used 9.7 vCPU-minutes."]}}